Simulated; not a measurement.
{"formula": "CaGaAs", "space_group": "Pnma", "property": "electric field gradients and quadrupole couplings", "method": {"name": "r²SCAN", "program": "dft", "known_error": "In our tests on 74 crystals, 83 quadrupole couplings of various elements lay typically 10% from the measured ones, and within 25% four times in five, though small ones can be far off."}, "notes": ["The gradients are for atoms at rest. Vzz is the tensor's principal value of largest size. A coupling is the size of eQVzz/h, for the isotope's tabulated quadrupole moment Q (Stone, IAEA, INDC(NDS)-0833, 2021)."], "caution": "Some of these results are doubtful; see the notes after them.", "values": {"sites": {"Ca": {"Vzz_1e21_V_per_m2": 1.75, "asymmetry": 0.2, "isotope": "43Ca", "quadrupole_coupling_size_MHz": 1.73, "highest_NQR_line_MHz": 0.369}, "Ga": {"Vzz_1e21_V_per_m2": 7.45, "asymmetry": 0.79, "isotope": "69Ga", "quadrupole_coupling_size_MHz": 30.8, "highest_NQR_line_MHz": 16.9}, "As": {"Vzz_1e21_V_per_m2": 17.4, "asymmetry": 0.41, "Vzz_axis": "at 15° to its shortest bond (to Ga)", "isotope": "75As", "quadrupole_coupling_size_MHz": 131, "highest_NQR_line_MHz": 67.2}}}, "structure": {"cell": {"a": 7.298, "b": 4.459, "c": 8.617}, "sites": [["Ca", "4c", 0.1243, 0.25, 0.1687], ["Ga", "4c", 0.4907, 0.25, 0.9308], ["As", "4c", 0.1584, 0.25, 0.8253]], "relaxed_in": "r²SCAN", "starting_structure": "a calculated one from the Alexandria database"}, "ground_state": {"method": "r²SCAN", "program": "dft", "energy_above_hull_meV_per_atom": 22, "magnetic_order": "none"}, "notes_on_the_results": {"notes": ["By Löwdin's projections, As's p orbital along the axis of Vzz holds 1.10 electrons, and the two across it 1.45 each on average. These counts move charge from anions to cations, so they compare only between sites with like neighbours, and to about 0.03 electron. In our tests such counts followed large changes of a gradient, but not always those of about 10%.", "At Ca and Ga, a coarser mesh of k-points may change the gradient by up to a quarter, or by 0.04 × 10²¹ V/m² where it is small.", "The remaining notes are on the crystal's structure and ground state.", "The crystal lies 22 meV per atom above another structure of this formula, one built by analogy with a form of CaGaSb, in space group Cmcm."]}, "run_times": {"this_property": ["r²SCAN single point with electric field gradients, 2 runs (12 atoms): 11 s (320 k-points) and 19 s (672 k-points) on 16 vCPUs (AMD EPYC).", "r²SCAN single point (12 atoms, 320 k-points): 14 s on 16 vCPUs (AMD EPYC).", "Together these used 12 vCPU-minutes."]}}